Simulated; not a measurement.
{"subject": "cubic ZnS with I on 1.56% of the S sites (4.0×10²⁰ cm⁻³)", "series": ["Dopants on 1.56% of the S sites of cubic ZnS (4.0×10²⁰ cm⁻³)", "I on S in cubic ZnS"], "host": {"name": "cubic ZnS", "space_group": "F-43m", "conventional_vectors_ang": {"a": [5.39, 0.0, 0.0], "b": [0.0, 5.39, 0.0], "c": [0.0, 0.0, 5.39]}, "about": "Its lattice was relaxed beforehand in our DFT code, with r²SCAN.", "conduction_edge_at": "Γ", "valence_edge_at": "Γ"}, "cell": {"about": "One neutral dopant in a periodic cell with the undoped lattice, so the dopants form an ordered array, all of them substitutional, with no pairs, clusters or compensating defects. It doesn't show whether so much can be dissolved, or how much of it would be active in a real sample. In particular, one neutral dopant can't form a negative DX centre by taking another's electron.", "formula": "Zn64S63I", "nearest_dopants_apart_ang": 15.2, "vectors_ang": [[0.0, 10.78, 10.78], [10.78, 0.0, 10.78], [10.78, 10.78, 0.0]]}, "structure": {"method": "r²SCAN in VASP 6.6.1 (our patched build), on a k-mesh of 3×3×3, through Γ, with our own optimiser. PBEsol first relaxed 6 starts with no symmetry in a cell of 64 atoms: the dopant on its site, with its neighbours moved out or in, with a bond broken in either of two ways, and shaken. r²SCAN then relaxed the lowest few there, each with the symmetry that it nearly had, and the best once more with no symmetry and a bond stretched. The lowest, and up to three others that might be lower at this concentration, were then relaxed in this cell. A form with less symmetry is taken only if it's lower by about 0.03 eV. In r²SCAN, a dopant whose valence differs from the replaced atom's began with a moment, and unless one is given lost it, or was lower without it. A hybrid's own relaxation, which wasn't run, might trap a carrier that this leaves free.", "site": "S site, beside 4 Zn", "point_group": "-43m", "keeps_the_site's_symmetry": true, "dopant's_move_ang": 0.0, "bonds_ang": ["Zn 2.725", "Zn 2.725", "Zn 2.725", "Zn 2.725"], "the_replaced_atom's_bonds_ang": ["Zn 2.334", "Zn 2.334", "Zn 2.334", "Zn 2.334"], "atoms_near_the_dopant_ang": ["I 0.000 0.000 0.000", "Zn 1.573 -1.573 1.573", "Zn 1.573 1.573 -1.573", "Zn -1.573 -1.573 -1.573", "Zn -1.573 1.573 1.573", "S 2.734 2.734 0.015", "S -2.734 -2.734 0.015", "S 2.734 0.015 2.734", "S -0.015 -2.734 2.734", "S -2.734 0.015 -2.734", "S -0.015 2.734 -2.734", "S 0.015 2.734 2.734", "S -2.734 -0.015 2.734", "S -2.734 2.734 -0.015", "S 0.015 -2.734 -2.734", "S 2.734 -0.015 -2.734", "S 2.734 -2.734 -0.015"]}, "lattice_strain": {"method": "r²SCAN in VASP 6.6.1 (our patched build): the doped cell's stress, less the undoped cell's and corrected for the plane waves' cutoff and the forces left on its atoms, over the host's stiffness. This is the strain that would free the cell, to first order, averaged over the dopant's orientations. It includes the free carriers' own effect. The bands below are at the undoped lattice, and the gap's further change is the undoped host's under this strain, in r²SCAN.", "known_error": "Against measured lattices, for 17 dopants in Si, Ge, diamond, GaAs, GaSb and two oxides, the median error in the strain over the dopants' density was 0.25 Å³, or 9%, with every sign right, which passed our check. In those oxides, Nb's in SrTiO₃ was 1% too large, and Sn's in In₂O₃ 37% too small. It has no layered host.", "mean_linear_strain_percent": 0.382, "linear_strain_over_the_dopants'_density_ang3": 9.57, "gap's_further_change_eV": -0.053}, "bands": {"method": "Each method is a self-consistent run in VASP 6.6.1 (our patched build) on the structure above, with a Gaussian smearing of 0.08 eV and no spin–orbit coupling. Our own script unfolds its orbitals by projecting them on the host's Bloch states. A doped cell's band edge is where most of the weight of the host's edge state has gone, so the dopant's own states may lie in the gap beyond it. Where the dopant splits degenerate states, an edge or valley is the mean of those that fold onto one k-point of the cell. Changes are from the same cell with no dopant, and an edge's own shift is against the mean potential at the cores of the host's atoms beyond the dopant's neighbours. A share on an atom is that of the weight within all the atoms' spheres. Carriers count as free where over half of their orbital (or 35%, if that gives a whole number of them) lies on the host's few states nearest the edge, or nearly all on its nearest dozen, and the edge itself holds some. Two filled orbitals that share one such state evenly count as one. The plane waves reach 430 eV, with the PAW files I_GW, S_GW and Zn_GW. The undoped host's Fermi surface for that many carriers comes from fine k-meshes of its primitive cell, in the same method, at 0 K, and gives the rigid bands' values. The unfolded band's shift and slope at one pair of k-points then give the values with the dopant, and those with the same carriers in a uniform background in its place. Those points lie away from the array's Bragg planes, on HSE06's surface for the nearest of 0.5, 1, 2 or 3 carriers in the cell. An ordered array also slows an orbital just by mixing in the host's states that it folds nearby, as a random alloy wouldn't. So the slope is divided by that which the same mixture of up to 14 of the nearest would have in the rigid bands. The Fermi level and the edges keep the array's repulsion between those states, except among nearly level ones, whose mean is taken. The optical mass is ne²/ε₀ωp², with ωp unscreened, so a measured plasma edge lies lower by about √ε∞. It has no enhancement by phonons. None of these functionals has the carriers' dynamical screening, which narrows a real doped crystal's gap, and only the hybrid has part of their exchange. The absorption edge is the lowest vertical transition that the carriers don't block, whether or not it's allowed, with no excitons or band tails. The band that holds no carriers is taken to shift as its edge does. The array folds host states near the conduction edge onto each other, and the dopant's self-consistent potential mixes them. The scattering potential is the root-mean-square matrix element between those that first become nearly level, about 0.81 eV from the edge and 0.51 Å⁻¹ apart, times the cell's volume. Where a second band is nearly level at the same wavevector, the mean includes the element with it too, which may be zero by symmetry. In the Born approximation the rate of scattering between them goes as its square. It isn't a mobility, and says nothing of scattering between other states. It's left out where the dopant mixes them strongly with further levels.", "known_error": "The masses missed our check against measured plasma energies: for 10 pairs of host and dopant, HSE06's median error was 32%, and the meta-GGAs' 19 to 34%. In HSE06, Mo in In₂O₃ got no mass, and counts as a miss. P in Ge was within 1%, Sn in In₂O₃ about 10% too light, C in GaAs 45% too heavy, and Nb in SrTiO₃ 65% too light. Two labs' masses for Al in ZnO themselves differ by a factor of 1.8. The rise of the absorption edge, or of the Fermi level over the valence edge, missed our check: for 10 donors in oxides and GaN, HSE06's was always above the measured one, by a median of 0.24 eV, or 82%, and the meta-GGAs' by 0.23 to 0.29 eV. It had the right order in 39 of the 41 pairs of one lab's samples that differ by over 0.05 eV. The gap's narrowing by carriers missed our check: for Si in β-Ga₂O₃ and Zn in GaAs, HSE06 gave only about 12% of that inferred from measurements, and the meta-GGAs about 5%. In our tests on F in ZnO and Al in Si, a cutoff of 620 eV with finer grids moved the meta-GGAs' change of gap, Fermi level and mass by at most 1%. For Al in 54 atoms of Si, a finer k-mesh moved HSE06's by 3%, 1% and under 1%. The array's shape matters. For 147 dopants in two shapes of cell, scaled to one concentration, r²SCAN's change of gap differed by a median of 0.012 eV (28% of it), and for one in ten by over 0.04 eV, or more than its own size. Between two shapes of cell, for 120 donors and acceptors in r²SCAN, the dopant's effect on the Fermi level differed by a median of 0.006 eV (2% of its depth), and for one in ten by over 0.04 eV (9%). Its effect on the mass differed by under 4% of the mass for nine in ten.", "r²SCAN, a meta-GGA": {"k_mesh": "3×3×3, through Γ", "spin": "It was run without spin.", "outcome": "Each dopant gives 1 free electron to the host's conduction band, or 4.0×10²⁰ cm⁻³.", "undoped_gap_eV": 2.704, "gap_change_eV": -0.006, "conduction_edge": {"shift_eV": -0.018, "weight_kept_percent": 98, "on_the_dopant_percent": 0.4}, "valence_edge": {"shift_eV": -0.012, "weight_kept_percent": 98, "on_the_dopant_percent": 0.7}, "free_electrons": {"with_the_dopant": {"fermi_level_above_the_conduction_edge_eV": 0.724, "fermi_level_above_the_valence_edge_eV": 3.422, "absorption_edge's_rise_eV": 0.779, "optical_mass_in_electron_masses": 0.361, "unscreened_plasma_energy_eV": 1.24}, "undoped_in_a_uniform_background": {"gap_change_eV": -0.009, "fermi_level_above_the_conduction_edge_eV": 0.733, "absorption_edge's_rise_eV": 0.785, "optical_mass_in_electron_masses": 0.358, "unscreened_plasma_energy_eV": 1.24}, "undoped_with_rigid_bands": {"fermi_level_above_the_conduction_edge_eV": 0.732, "absorption_edge's_rise_eV": 0.792, "optical_mass_in_electron_masses": 0.358, "unscreened_plasma_energy_eV": 1.24, "states_at_the_fermi_level_per_eV_cm3": 1.1e+21}, "rigid_bands'_change_with_spin_orbit_coupling": {"fermi_level's_depth_eV": 0.0, "optical_mass_percent": 0}}, "band_at_the_fermi_surface": {"slope_over_the_undoped_band's": 0.99, "with_only_the_seven_nearest_put_down_to_the_array": 0.99, "with_the_array's_own_slowing": 0.98, "weight_kept_percent": 95, "on_the_dopant_percent": 0.4, "on_the_replaced_atom_when_undoped_percent": 0.9}, "scattering_potential_for_electrons_eV_ang3": 48.0}, "TASK, a meta-GGA made for band gaps": {"k_mesh": "3×3×3, through Γ", "spin": "It was run without spin.", "outcome": "Each dopant gives 1 free electron to the host's conduction band, or 4.0×10²⁰ cm⁻³.", "undoped_gap_eV": 3.822, "gap_change_eV": -0.043, "conduction_edge": {"shift_eV": -0.056, "weight_kept_percent": 96, "on_the_dopant_percent": 0.3}, "valence_edge": {"shift_eV": -0.013, "weight_kept_percent": 98, "on_the_dopant_percent": 0.7}, "free_electrons": {"with_the_dopant": {"fermi_level_above_the_conduction_edge_eV": 0.622, "fermi_level_above_the_valence_edge_eV": 4.402, "absorption_edge's_rise_eV": 0.643, "optical_mass_in_electron_masses": 0.402, "unscreened_plasma_energy_eV": 1.17}, "undoped_in_a_uniform_background": {"gap_change_eV": -0.028, "fermi_level_above_the_conduction_edge_eV": 0.641, "absorption_edge's_rise_eV": 0.677, "optical_mass_in_electron_masses": 0.396, "unscreened_plasma_energy_eV": 1.18}, "undoped_with_rigid_bands": {"fermi_level_above_the_conduction_edge_eV": 0.638, "absorption_edge's_rise_eV": 0.701, "optical_mass_in_electron_masses": 0.398, "unscreened_plasma_energy_eV": 1.18, "states_at_the_fermi_level_per_eV_cm3": 1.2e+21}}, "band_at_the_fermi_surface": {"slope_over_the_undoped_band's": 0.99, "with_only_the_seven_nearest_put_down_to_the_array": 0.98, "with_the_array's_own_slowing": 0.94, "weight_kept_percent": 87, "on_the_dopant_percent": 0.3, "on_the_replaced_atom_when_undoped_percent": 0.9}, "scattering_potential_for_electrons_eV_ang3": 92.0}, "LAK, a meta-GGA made for gaps and bonding": {"k_mesh": "3×3×3, through Γ", "spin": "It was run without spin.", "outcome": "Each dopant gives 1 free electron to the host's conduction band, or 4.0×10²⁰ cm⁻³.", "undoped_gap_eV": 3.191, "gap_change_eV": -0.001, "conduction_edge": {"shift_eV": -0.014, "weight_kept_percent": 98, "on_the_dopant_percent": 0.4}, "valence_edge": {"shift_eV": -0.013, "weight_kept_percent": 98, "on_the_dopant_percent": 0.7}, "free_electrons": {"with_the_dopant": {"fermi_level_above_the_conduction_edge_eV": 0.669, "fermi_level_above_the_valence_edge_eV": 3.859, "absorption_edge's_rise_eV": 0.729, "optical_mass_in_electron_masses": 0.378, "unscreened_plasma_energy_eV": 1.21}, "undoped_in_a_uniform_background": {"gap_change_eV": -0.001, "fermi_level_above_the_conduction_edge_eV": 0.68, "absorption_edge's_rise_eV": 0.739, "optical_mass_in_electron_masses": 0.374, "unscreened_plasma_energy_eV": 1.21}, "undoped_with_rigid_bands": {"fermi_level_above_the_conduction_edge_eV": 0.68, "absorption_edge's_rise_eV": 0.74, "optical_mass_in_electron_masses": 0.374, "unscreened_plasma_energy_eV": 1.21, "states_at_the_fermi_level_per_eV_cm3": 1.2e+21}}, "band_at_the_fermi_surface": {"slope_over_the_undoped_band's": 0.99, "with_only_the_seven_nearest_put_down_to_the_array": 0.98, "with_the_array's_own_slowing": 0.97, "weight_kept_percent": 94, "on_the_dopant_percent": 0.4, "on_the_replaced_atom_when_undoped_percent": 0.9}, "scattering_potential_for_electrons_eV_ang3": 59.0}, "no_result": {"HSE06": "It wasn't run in this cell."}, "agreement": "The methods agree on the number of free carriers. At the undoped lattice the gap changes by no more than 0.01 eV in r²SCAN and LAK, and narrows in TASK. Against the rigid bands', the optical mass changes by no more than 8% in r²SCAN, TASK and LAK."}, "run_times": ["PBEsol relaxation of a doped cell in VASP, 6 runs (64 atoms): 406 to 811 s each on 8 vCPUs (AMD EPYC, Intel Xeon).", "r²SCAN relaxation of a doped cell in VASP, 3 runs (64 to 128 atoms): 810 to 5,813 s each on 32 vCPUs (AMD EPYC, Intel Xeon).", "r²SCAN bands of the doped cell in VASP (128 atoms): 1,671 s on 32 vCPUs (Intel Xeon).", "r²SCAN bands of the undoped cell in VASP (128 atoms): 1,905 s on 32 vCPUs (Intel Xeon).", "r²SCAN bands of the undoped cell with carriers in a uniform background in VASP (128 atoms): 2,228 s on 32 vCPUs (AMD EPYC).", "TASK bands of the doped cell in VASP (128 atoms): 3,268 s on 32 vCPUs (AMD EPYC).", "TASK bands of the undoped cell in VASP (128 atoms): 2,257 s on 32 vCPUs (AMD EPYC).", "TASK bands of the undoped cell with carriers in a uniform background in VASP (128 atoms): 2,874 s on 32 vCPUs (AMD EPYC).", "LAK bands of the doped cell in VASP (128 atoms): 1,554 s on 32 vCPUs (Intel Xeon).", "LAK bands of the undoped cell in VASP (128 atoms): 2,827 s on 32 vCPUs (AMD EPYC).", "LAK bands of the undoped cell with carriers in a uniform background in VASP (128 atoms): 2,150 s on 32 vCPUs (Intel Xeon).", "r²SCAN stress of the doped cell in VASP (128 atoms): 3,310 s on 32 vCPUs (AMD EPYC).", "r²SCAN stress of the undoped cell in VASP (128 atoms): 3,055 s on 32 vCPUs (Intel Xeon)."]}